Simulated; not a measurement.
{"formula": "LaPdCu2Ga2", "space_group": "Cmmm", "property": "orbital make-up of the electronic states", "method": {"name": "r²SCAN, with Löwdin's projections of the states", "program": "our DFT code", "known_error": "In our tests on 61 crystals, our DFT code and VASP agreed within 0.05 eV on a centre and 1 point on a share nine times in ten, but another choice of orbitals often changes a share by 10 to 60% of itself, and typically moves a centre by 0.1 eV, or by 0.3 for an early metal's d and 0.7 for a metal's p."}, "notes": ["Our DFT code projects the states on free atoms' orbitals, made orthogonal by Löwdin's method, and our own script averages over energy, so counts and shares are approximate.", "A shell's centre is the mean energy of the middle 80% of its filled states, over all its element's atoms, and its marks are the means around their 10% and 90% points. Its count includes its share of the bonds, so a formally empty shell has one too.", "Energies are from the Fermi level, and states are counted down to −12 eV, or −17 for La 5d, Ga 4s and Ga 4p. A shell may have gaps between its marks, so its centre is a mean and needn't be a level. Weight in a distant band can pull a mark far out, and the centre too.", "Densities of states are of both spins, and are converged to about 5%, except beside narrow peaks and in dips. Those at the Fermi level are averaged over about 0.1 eV, so beside a steep edge they take in its tail.", "The rest of the states lies in shells that aren't named, such as most elements' outer s, or in no orbital, as between the atoms. Most metals' empty p shells aren't projected on, so their neighbours' counts and shares take in part of that weight.", "The d shell of La is wide enough to take in part of the neighbours' states, so its weight in the filled states and at the Fermi level can be too high.", "The f shell of La is empty in the free atom, so its count is mixed in from other states, and its weight in the filled states and at the Fermi level depends much on the projection."], "structure": {"cell": {"a": 5.258, "b": 9.979, "c": 3.952}, "sites": [["La", "2a", 0, 0, 0], ["Pd", "2c", 0.5, 0, 0.5], ["Cu", "4f", 0.25, 0.25, 0.5], ["Ga", "4i", 0, 0.3206, 0]], "relaxed_in": "r²SCAN", "starting_structure": "a calculated one from the Open Quantum Materials Database"}, "values": {"filled_shells": {"La 5d": {"electrons_per_atom": 2.2, "centre_eV": -2.45, "lower_mark_eV": -6.8, "upper_mark_eV": -0.2}, "La 4f": {"electrons_per_atom": 0.2, "centre_eV": -2.17, "lower_mark_eV": -4.8, "upper_mark_eV": -0.2}, "Pd 4d": {"electrons_per_atom": 9.3, "centre_eV": -3.34, "lower_mark_eV": -4.7, "upper_mark_eV": -2.0}, "Cu 3d": {"electrons_per_atom": 9.7, "centre_eV": -3.32, "lower_mark_eV": -4.3, "upper_mark_eV": -2.4}, "Ga 4s": {"electrons_per_atom": 1.2, "centre_eV": -6.94, "lower_mark_eV": -9.1, "upper_mark_eV": -2.1}, "Ga 4p": {"electrons_per_atom": 2.3, "centre_eV": -3.21, "lower_mark_eV": -6.6, "upper_mark_eV": -0.6}}, "states_at_the_fermi_level_per_eV_per_atom": 0.53, "mean_states_per_eV_per_atom_in_ranges_from_the_fermi_level": {"−1.5 to 0 eV": 0.46, "−0.3 to 0 eV": 0.61, "0 to 0.3 eV": 0.53, "0 to 1.5 eV": 0.48}, "shares_at_the_fermi_level_percent": {"La 5d": 37, "Ga 4p": 23, "Pd 4d": 8, "Cu 3d": 8, "Ga 4s": 4, "La 4f": 2, "the rest": 17}, "states_at_the_fermi_level_per_eV_per_atom_of_its_element": {"La 5d": 1.17, "La 4f": 0.08, "Pd 4d": 0.27, "Cu 3d": 0.13, "Ga 4s": 0.059, "Ga 4p": 0.38}}, "ground_state": {"method": "r²SCAN", "program": "our DFT code", "energy_above_hull_meV_per_atom": 81, "magnetic_order": "none"}, "notes_on_the_results": {"notes": ["Within 1.5 eV of the Fermi level the density of states, per eV and atom and averaged over about 0.1 eV, is highest (0.66) at −0.25 eV. Within 1.5 eV of the Fermi level it is lowest (0.28) at +1.05 eV."]}, "run_times": {"this_property": ["Our DFT code, r²SCAN single point with density of states (6 atoms, 576 k-points, 3,332-point k-mesh for the density of states): 17 s on 16 vCPUs (AMD EPYC)."]}}